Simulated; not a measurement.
{"formula": "MnP4O12", "space_group": "Pbcn", "property": "Bader charges", "method": {"name": "r²SCAN+U (U = 1.7 eV on Mn), with Bader's analysis of the density", "program": "our DFT code", "known_error": "In our tests on over 100 crystals, our DFT code's and VASP's mean charges of an element differed by 0.01 e in the median, and by about 0.3 e at most, in perchlorates, where our DFT code's match a calculation with all the electrons."}, "notes": ["Sites are numbered by element in the order of the structure's list, and are given only where an element's atoms differ by 0.05 e or more.", "A Bader charge is not an oxidation state: in a salt it's usually smaller, and in an alloy it also counts how the atoms share the space.", "Our own script averages the atoms' charges, and gives any maximum of the density on a bond between two like atoms of a non-metal or metalloid to those atoms.", "The remaining notes are on the crystal's structure and ground state.", "In our tests on oxides, the gap in r²SCAN with a U missed measured ones by 0.5 eV on average, and was about as often too wide as too narrow.", "r²SCAN+U can choose the wrong magnetic order, or give one to a crystal that really has none."], "caution": "The crystal's structure or ground state is in some doubt; see the notes after the results.", "structure": {"cell": {"a": 12.614, "b": 8.231, "c": 8.729}, "sites": [["Mn", "4c", 0, 0.1421, 0.25], ["P", "8d", 0.1461, 0.3143, 0.0031], ["P", "8d", 0.1493, 0.0415, 0.5162], ["O", "8d", 0.0622, 0.2991, 0.1271], ["O", "8d", 0.0625, 0.0291, 0.6348], ["O", "8d", 0.1257, 0.4091, 0.8663], ["O", "8d", 0.1211, 0.1442, 0.3788], ["O", "8d", 0.1846, 0.1316, 0.9623], ["O", "8d", 0.2485, 0.1219, 0.5933]], "relaxed_in": "r²SCAN+U (U = 1.7 eV on Mn)", "starting_structure": "a calculated one from the Materials Project"}, "values": {"mean_charges_e": {"Mn": 2.16, "P": 3.87, "O": -1.47}, "charges_of_unlike_sites_e": {"P1": 3.84, "P2": 3.9, "O1": -1.37, "O2": -1.42, "O3": -1.46, "O4": -1.4, "O5": -1.59, "O6": -1.57}, "mean_basin_volumes_Å3": {"Mn": 6.5, "P": 2.9, "O": 16.5}}, "ground_state": {"method": "r²SCAN+U", "program": "our DFT code", "energy_above_hull_meV_per_atom": 32, "magnetic_order": "ferromagnetic", "kind_of_order_is_decided_in_this_method": false}, "notes_on_the_results": {"notes": ["The basins leave out 5% of the cell, where the density is under 0.001 electrons per bohr³.", "The remaining notes are on the crystal's structure and ground state.", "The magnetic order is undecided, since the lowest states are too close to rank with confidence.", "The gap depends on the order: in r²SCAN+U and on the same k-points, another state, with opposed spins and no net moment, has a gap that is 0.06 eV wider."]}, "run_times": {"this_property": ["Our DFT code, r²SCAN+U single point with Bader charges (68 atoms, 48 k-points, spin-polarised): 94 s on 16 vCPUs (AMD EPYC)."]}}